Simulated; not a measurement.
{"formula": "Ni2IrB", "space_group": "Cmcm", "property": "electric field gradients and quadrupole couplings", "method": {"name": "r²SCAN", "program": "our DFT code", "known_error": "These runs use our DFT code's usual PAW data, as the ground state did."}, "notes": ["The gradients are for atoms at rest. Vzz is the tensor's principal value of largest size. A coupling is the size of eQVzz/h, for the isotope's tabulated quadrupole moment Q (Stone, IAEA, INDC(NDS)-0833, 2021).", "Spin–orbit coupling is left out, which can move the gradients at and beside Ir. In our tests it moved some heavy elements' by next to nothing, and Bi's in Bi₂Se₃ by over half.", "The gradients are those of the magnetic state, whose order, uneven filling of the orbitals or slight distortion can give a site a gradient or an asymmetry that the structure's symmetry forbids. Where it makes a site's atoms differ, the largest is given. An NQR line leaves out the hyperfine field of that order, which would split it."], "caution": "Some of these results are doubtful; see the notes after them.", "values": {"sites": {"Ni": {"Vzz_1e21_V_per_m2": -1.69, "asymmetry": 0.5, "isotope": "61Ni", "quadrupole_coupling_size_MHz": 6.64, "highest_NQR_line_MHz": 3.45}, "Ir": {"Vzz_1e21_V_per_m2": 7.76, "asymmetry": 0.16, "Vzz_axis": "along c", "isotope": "191Ir", "quadrupole_coupling_size_MHz": 153, "highest_NQR_line_MHz": 76.9}, "B": {"Vzz_1e21_V_per_m2": 0.5, "asymmetry": 0.64, "isotope": "11B", "quadrupole_coupling_size_MHz": 0.491, "highest_NQR_line_MHz": 0.262}}}, "structure": {"cell": {"a": 2.838, "b": 8.2, "c": 7.009}, "sites": [["Ni", "8f", 0, 0.1399, 0.0658], ["Ir", "4c", 0, 0.4226, 0.25], ["B", "4c", 0, 0.7247, 0.25]], "relaxed_in": "r²SCAN", "starting_structure": "a calculated one from the Alexandria database"}, "ground_state": {"method": "r²SCAN", "program": "our DFT code", "energy_above_hull_meV_per_atom": 38, "magnetic_order": "ferromagnetic", "kind_of_order_is_decided_in_this_method": false}, "notes_on_the_results": {"notes": ["By Löwdin's projections in our DFT code, Ir's d orbitals hold 7.97 electrons, and dxy + dx²−y² − (dxz + dyz)/2 − dz² is −0.24, with z along the axis of Vzz. These counts move charge from anions to cations, so they compare only between sites with like neighbours, and to about 0.03 electron. A positive imbalance makes Vzz more positive, but uneven p orbitals, which aren't counted, often outweigh it.", "The gradient at Ir is less sure than the known error says.", "The gradient at Ni is less sure than the known error says. In our repeats of gradients over 0.3 × 10²¹ V/m² that passed our other checks, our DFT code's and VASP's sizes differed by over a quarter at 17 of 48 sites of Ni, against 4% of the sites of most other elements.", "At Ni and B, a coarser mesh of k-points may change the gradient by up to a quarter, or by 0.04 × 10²¹ V/m² where it is small.", "The remaining notes are on the crystal's structure and ground state.", "The magnetic order is undecided, since the lowest states are too close to rank with confidence. DFT often gives a metal weak moments that the real one lacks, so this one's may not be real."]}, "run_times": {"this_property": ["Our DFT code, r²SCAN single point with electric field gradients (8 atoms, 4,704 k-points, spin-polarised): 1.8 min on 16 vCPUs (Intel Xeon).", "Our DFT code, r²SCAN single point with electric field gradients on a coarser k-mesh as a check (8 atoms, 2,304 k-points, spin-polarised): 83 s on 16 vCPUs (Intel Xeon).", "Our DFT code, r²SCAN single point (8 atoms, 1,080 k-points, spin-polarised): 48 s on 16 vCPUs (AMD EPYC).", "Together these used 64 vCPU-minutes."]}}